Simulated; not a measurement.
{"formula": "AgCl4F", "space_group": "C2/c", "property": "electric field gradients and quadrupole couplings", "method": {"name": "r²SCAN+rVV10", "program": "dft", "known_error": "In our tests on 74 crystals, 83 quadrupole couplings of various elements lay typically 10% from the measured ones, and within 25% four times in five, though small ones can be far off."}, "notes": ["The gradients are for atoms at rest. Vzz is the tensor's principal value of largest size. A coupling is the size of eQVzz/h, for the isotope's tabulated quadrupole moment Q (Stone, IAEA, INDC(NDS)-0833, 2021). A site's number counts its element's sites in the structure's order.", "The remaining notes are on the crystal's structure and ground state.", "r²SCAN+rVV10 puts Cu's and Ag's filled d levels too high, so such a compound's gap is typically 1 to 2 eV too narrow, and can close."], "caution": "Some of these results are doubtful; see the notes after them.", "structure": {"cell": {"a": 10.805, "b": 16.992, "c": 3.91, "beta": 124.45}, "sites": [["Ag", "4e", 0, 0.1826, 0.25], ["Cl", "8f", 0.1666, 0.3401, 0.771], ["Cl", "8f", 0.185, 0.084, 0.2288], ["F", "4e", 0, 0.7461, 0.25]], "relaxed_in": "r²SCAN+rVV10", "starting_structure": "a calculated one from the Alexandria database"}, "values": {"sites": {"Ag": {"Vzz_1e21_V_per_m2": 7.22, "asymmetry": 0.96}, "Cl1": {"Vzz_1e21_V_per_m2": 60.7, "asymmetry": 0.02, "Vzz_axis": "along its bonds to Cl and F", "isotope": "35Cl", "quadrupole_coupling_size_MHz": 120, "highest_NQR_line_MHz": 60.0}, "Cl2": {"Vzz_1e21_V_per_m2": 43.4, "asymmetry": 0.19, "Vzz_axis": "towards a neighbouring Cl", "isotope": "35Cl", "quadrupole_coupling_size_MHz": 85.8, "highest_NQR_line_MHz": 43.2}, "F": {"Vzz_1e21_V_per_m2": -5.62, "asymmetry": 0.6}}}, "ground_state": {"method": "r²SCAN+rVV10", "program": "dft", "energy_above_hull_meV_per_atom": 138, "magnetic_order": "none"}, "notes_on_the_results": {"notes": ["By Löwdin's projections, Cl1's p orbital along the axis of Vzz holds 0.99 electrons, and the two across it 1.98 each on average; Cl2's p orbital along the axis of Vzz holds 1.21 electrons, and the two across it 1.95 each on average. These counts move charge from anions to cations, so they compare only between sites with like neighbours, and to about 0.03 electron. In our tests such counts followed large changes of a gradient, but not always those of about 10%.", "Where the asymmetry is near 1, Vzz's sign and axis say little.", "The remaining notes are on the crystal's structure and ground state.", "The crystal's relaxation moved far from the starting structure.", "Another structure of this formula, one from Alexandria in space group P-1, lies 32 meV per atom below the crystal."]}, "run_times": {"this_property": ["r²SCAN+rVV10 single point with electric field gradients (12 atoms, 150 k-points): 15 s on 16 vCPUs (Intel Xeon).", "r²SCAN+rVV10 single point (12 atoms, 150 k-points): 5 s on 16 vCPUs (AMD EPYC).", "Together these used 5.3 vCPU-minutes."]}}